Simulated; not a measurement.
{"molecule": "IrS3", "what": "The cross section and rate for the ionisation of iridium trisulfide by electrons, with its polarisability, in the gas", "formula": "IrS3", "about": "Each species is calculated as one molecule in vacuum, in its lowest form found. Molecules are chosen to fill series, and some have never been made.", "series": ["The ions of MS3, in the gas", "The ions of IrSₙ, in the gas"], "method": {"structure": "The lowest form found of the neutral, a doublet, from starts that the learned potential OrbMol-v2 proposed. It was relaxed in ωB97X-D3(BJ), in PySCF.", "cross_section": "The binary-encounter-Bethe (BEB) model of Kim and Rudd (Phys. Rev. A 50, 3954), a formula with no fitted constant, on the binding and kinetic energies of Hartree–Fock orbitals from PySCF 2.15.1. Those are in def2-TZVP. The level with the largest share (96%) of the orbital that ωB97X-D3(BJ)'s ion lacks is moved to ωB97M-V's vertical ionisation energy, as is any that lies above that, and the others keep Hartree–Fock's energies, which are often too deep. The rates depend strongly on those levels, so they're rougher than the peak. It's the total over all the ions that a collision gives, but leaves out excitation followed by autoionisation. Orbitals of like energies are listed together. Atoms beyond Ne have that basis uncontracted, and SBKJC core potentials, after Huo and Kim (Chem. Phys. Lett. 319, 576). Ionisation from those cores is left out.", "on_G₀W₀'s_levels": "The same sum, on ωB97X-D3(BJ)'s orbitals in that basis, with their binding energies from PySCF's G₀W₀ (density-fitted, by analytic continuation), and with no level moved. Each estimates a band of the photoelectron spectrum, without spin–orbit coupling, though beyond about 20 eV a real band often breaks up into satellites. Levels that DFT puts deeper than 40 eV only keep DFT's energies, and are marked so. A level's make-up is Löwdin's, in the free atoms' orbitals. Each spin has levels of its own, which only roughly stand for the ion's multiplets.", "dipole_and_polarisability": "ωB97M-V without its VV10 term, in PySCF, with all electrons in x2c-TZVPPall and diffuse functions. The polarisability is the electronic part alone, from the dipole in small static fields."}, "checks_against_measurements": ["On 1 measured peak cross section of a transition metal's compound, BEB on Hartree–Fock's levels is off by 0.30 Å² (2.0%), but that is too few to judge. BEB on G₀W₀'s levels is off by 9.7%.", "The rates, and the cross sections away from the peak, aren't checked.", "On 23 measured first photoelectron bands of transition metals' compounds (mostly closed shells), G₀W₀ is off by a mean of 0.25 eV (2.6%) and at most 0.7 eV, which passes the limit of 5% that was set beforehand. Their deeper levels aren't checked.", "On 16 measured polarisabilities (of hydrides, halides, three metallocenes and OsO4), ωB97M-V is off by a mean of 0.31 Å³ (3.6%), which passes the limit of 6% that was set beforehand, as do its trends. It had no case like this one, so this counts as unchecked."], "doubts": ["Some of these results are doubtful; see the notes after them."], "vertical_ionisation_energy_eV": {"ωB97M-V": 8.81, "PBE0-D3(BJ)": 8.83, "r²SCAN-D4": 8.7, "B2GP-PLYP-D3(BJ)": 7.9, "CCSD(T)": 8.38}, "Hartree–Fock_orbitals_[binding_eV,kinetic_eV,electrons]": [[9.8, 20.1, 1], [10.1, 20.3, 1], [10.5, 41.9, 1, "moved to the ionisation energy"], [10.9, 35.2, 1], [11.0, 41.6, 2], [11.4, 20.2, 2], [11.8, 21.0, 2], [11.9, 34.7, 1], [12.7, 47.9, 1], [14.4, 32.1, 2], [14.7, 32.7, 2], [15.0, 32.5, 2], [15.4, 34.2, 2], [15.5, 39.2, 1], [24.4, 17.5, 2], [24.7, 15.8, 1], [26.6, 15.9, 1], [27.2, 14.5, 2], [68.6, 60.1, 4], [69.3, 59.9, 2], [116.4, 45.8, 2]], "BEB_cross_section_Å²": {"10 eV": 0.11, "12 eV": 0.849, "15 eV": 2.89, "20 eV": 6.56, "30 eV": 11.1, "50 eV": 14.5, "70 eV": 14.9, "100 eV": 14.3, "200 eV": 11.1, "500 eV": 6.39, "1000 eV": 3.84}, "its_peak": {"eV": 66, "Å²": 15.0}, "BEB_rate_coefficient_for_Maxwellian_electrons_m³_per_s": {"kT = 2 eV": {"value": 4.9e-16, "with_the_methods'_highest_and_lowest_ionisation_energies": [4.9e-16, 5.8e-16]}, "kT = 3 eV": {"value": 3.8e-15, "with_the_methods'_highest_and_lowest_ionisation_energies": [3.8e-15, 4.2e-15]}, "kT = 5 eV": {"value": 2.4e-14, "with_the_methods'_highest_and_lowest_ionisation_energies": [2.4e-14, 2.5e-14]}, "kT = 10 eV": {"value": 1.1e-13, "with_the_methods'_highest_and_lowest_ionisation_energies": [1.1e-13, 1.2e-13]}}, "on_G₀W₀'s_levels": {"G₀W₀_levels_[binding_eV,kinetic_eV,electrons,make-up]": [[8.7, 38.5, 1, "68% S 3p, 31% Ir 5d"], [9.5, 20.5, 1, "99% S 3p"], [9.7, 20.6, 1, "99% S 3p"], [10.1, 42.5, 2, "60% Ir 5d, 20% Ir 6s"], [10.2, 22.6, 1, "87% S 3p"], [10.9, 21.1, 5, "95% S 3p"], [11.8, 42.2, 1, "72% Ir 5d, 27% S 3p"], [12.7, 36.9, 2, "58% Ir 5d, 41% S 3p"], [12.9, 42.0, 1, "68% Ir 5d, 31% S 3p"], [13.2, 32.2, 1, "54% S 3p, 30% Ir 5d"], [13.5, 32.4, 1, "55% S 3p, 29% Ir 5d"], [14.1, 36.7, 4, "50% Ir 5d, 40% S 3p"], [21.4, 16.7, 2, "86% S 3s"], [21.8, 16.7, 2, "88% S 3s"], [22.6, 14.6, 2, "75% S 3s"], [61.8, 60.9, 3, "99% Ir 5p", "DFT's"], [62.9, 60.5, 3, "98% Ir 5p", "DFT's"], [105.6, 46.9, 2, "97% Ir 5s", "DFT's"]], "BEB_cross_section_Å²": {"10 eV": 0.179, "12 eV": 1.47, "15 eV": 4.26, "20 eV": 8.46, "30 eV": 13.6, "50 eV": 17.1, "70 eV": 17.3, "100 eV": 16.4, "200 eV": 12.5, "500 eV": 7.12, "1000 eV": 4.26}, "its_peak": {"eV": 64, "Å²": 17.4}, "BEB_rate_coefficient_for_Maxwellian_electrons_m³_per_s": {"kT = 2 eV": 7.3e-16, "kT = 3 eV": 5.4e-15, "kT = 5 eV": 3.1e-14, "kT = 10 eV": 1.4e-13}, "agreement": "Its first level, at 8.72 eV, is 1% below ωB97M-V's vertical ionisation energy without its spin–orbit shift. Its peak is 16% above that on Hartree–Fock's levels, and its rate at kT = 3 eV is 42% above theirs."}, "in_ωB97M-V": {"dipole_moment_D": 0.6, "mean_polarisability_Å³": 16.2}, "atoms_in_ωB97X-D3(BJ)_Å": "Ir 0.000 0.000 0.000; S 0.384 -2.038 0.083; S -1.897 0.504 -0.674; S 1.392 1.411 0.545", "notes_on_the_results": {"doubts": ["ωB97M-V is 0.44 eV from CCSD(T) for the vertical ionisation energy, so the main value is unsure.", "The double hybrid lies 0.81 eV outside the other functionals' range for the vertical ionisation energy. Either side may be wrong, as where one determinant describes a species badly.", "In ωB97M-V, IrS3 is a mixture of spins (⟨S²⟩ is 0.99, against 0.75 for a pure doublet), and no energy is corrected for that."]}, "run_times": ["ωB97X-D3(BJ) relaxations of a neutral species, with its vibrations, and its single points in four functionals and with spin–orbit coupling, and its ions at that structure, its Hartree–Fock orbitals and its dipole in small fields, in PySCF (4 atoms): 1,119 s on 4 vCPUs (AMD EPYC).", "ωB97X-D3(BJ) single points of a neutral and its cation, with the neutral's Hartree–Fock orbitals and G0W0 levels, in PySCF (4 atoms): 88 s on 4 vCPUs (AMD EPYC)."]}